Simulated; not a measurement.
{"formula": "Li2CuScO4", "space_group": "I-4m2", "property": "refractive index and optical absorption", "method": {"name": "r²SCAN by independent particles, moved to HSE06's gap, without excitons, local fields, phonons or spin–orbit coupling", "program": "dft", "known_error": "We have no test on magnets, and in our tests on 54 other crystals with direct gaps over 1.2 eV, it missed the refractive index measured below the gap by 3% on average."}, "notes": ["HSE06 can hold up moments and open a false gap in a compound of more than divalent copper that is really a metal.", "The onsets share the error of HSE06's gap. In our tests on nine magnetic oxides of copper, HSE06's gap was always wider than the measured one, by 1.4 eV on average.", "The remaining notes are on the crystal's structure and ground state.", "r²SCAN can choose the wrong magnetic order, or give one to a crystal that really has none."], "caution": "Some of these results are doubtful; see the notes after them.", "structure": {"cell": {"a": 4.133, "c": 8.578}, "sites": [["Li", "2a", 0, 0, 0], ["Li", "2c", 0, 0.5, 0.25], ["Cu", "2b", 0, 0, 0.5], ["Sc", "2d", 0, 0.5, 0.75], ["O", "4e", 0, 0, 0.2742], ["O", "4f", 0, 0.5, 0.5054]], "relaxed_in": "r²SCAN", "starting_structure": "a calculated one, made by putting other elements into a structure from the Materials Project or the Crystallography Open Database and relaxing it with the learned potential PET-OMat"}, "values": {"refractive_index_at_long_wavelengths": 3.09, "electronic_permittivity": 9.86, "refractive_index_at_589_nm": 5.31, "refractive_index_at_589_nm_by_polarisation": {"across c": 6.71, "along c": 2.5}, "birefringence_at_long_wavelengths": 1.211, "birefringence_at_589_nm": 4.214, "abbe_number": null, "onset_of_direct_absorption_at_1_per_μm_eV": 1.85, "onset_above_band_gap_eV": 0.0, "onset_of_direct_absorption_at_10_per_μm_eV": 1.95, "direct_absorption_at_589_nm_per_μm": 27, "efficiency_of_an_ideal_solar_cell_0.5_μm_thick_by_direct_absorption_percent": 25.8}, "ground_state": {"method": "r²SCAN", "program": "dft", "energy_above_hull_meV_per_atom": 40, "magnetic_order": "antiferromagnetic"}, "notes_on_the_results": {"notes": ["Every transition is moved up by 1.36 eV, which makes the least direct gap 1.85 eV, as in HSE06. That is also its band gap.", "The transition across r²SCAN's least direct gap is weak: its Kane energy 2|p|²/m is 0.78 eV, as a mean over polarisations (1.2 across c and 0.00 along c). The first transition at that point whose mean Kane energy is 1 eV or more lies 0.39 eV higher.", "Some polarisation reaches 1 per μm at 1.85 eV, and at 2.28 eV all of them do, a spread of 0.43 eV. By axis, it is first reached at 1.85 eV across c and 2.28 eV along c.", "Up to 9 eV, the mean ε₂, smoothed, has peaks of 39 at 2.3 eV, 2.7 at 5.8 eV, 1.2 at 7.1 eV and 3.5 at 8.6 eV.", "Light of 589 nm lies above the direct gap, so the index there is the real part of a complex one, which we haven't tested and which can change fast with the wavelength. The mean index doesn't rise from 656 nm to 486, where it is 4.78 and 2.26, so it has no Abbe number.", "The mean indices, the absorption, its onsets and the efficiency are from n and k averaged over the three principal polarisations, whose permittivities are the eigenvalues of the complex tensor. The electronic permittivity is the mean of those eigenvalues in the static limit, and so needn't be the mean index squared. At 589 nm the three polarisations have indices of 2.50, 6.70 and 6.72, and coefficients 4πk/λ of 0.49, 43 and 39 per μm. Where the polarisations differ much, a real film or powder can be far from their mean, depending on its grains' size and orientation.", "Sunlight (AM1.5G) offers 18.2 mA/cm² above the band gap of 1.85 eV, of which a film 500 nm thick on a mirror, with no reflection at its front, absorbs 18.1. With only the radiative loss of a perfect absorber with that gap, a film's efficiency would be 25.8%. That is as uncertain as the absorption near the edge.", "The shift exceeds the gap that it corrects, so the strength of the absorption near the edge is uncertain. Where that absorption is strong, the index is uncertain too, even at long wavelengths. In a magnet one shift for all transitions is crude, and those within an ion's own shell, which colour many such crystals, are missing.", "The order of its spins splits polarisations that the given structure makes alike, so the spread of the onsets is unsure, and the birefringence may owe something to that order.", "The remaining notes are on the crystal's structure and ground state.", "Without a U, the gap in r²SCAN of a compound with moments on an open d shell can be several times too narrow."]}, "run_times": {"this_property": ["HSE06 single point with band energies, 2 runs (16 atoms, 48 k-points, spin-polarised): 89 s (bands at 2 k-points) and 99 s (bands at 1 k-point) on 16 vCPUs (Intel Xeon).", "r²SCAN single point with independent-particle optics, 2 runs (16 atoms, 7×7×7 k-mesh, spin-polarised): 57 s (1 k-point for the optics, 29 empty bands) and 6.2 min (48 empty bands) on 16 vCPUs.", "Together these used 2.8 vCPU-hours."]}}